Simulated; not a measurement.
{"formula": "CaPdP2O7", "space_group": "Imma", "property": "relaxed structure and formation energy", "method": {"name": "r²SCAN", "program": "dft", "known_error": "On oxides and halides in our tests, it missed measured formation enthalpies by 0.07 eV per atom and volumes by 1% on average. Its competing phases and elements may have used any of our builds. Put on one zero, their energies agreed within 0.13 meV per atom in nine of ten, but about one magnetic run in fifty ended in another state."}, "notes": ["A learned potential took the relaxation's first steps, and DFT finished it. No distortion of lower symmetry was looked for, except any that an order of spins or orbitals brings, so the crystal may be unstable against one.", "The hull is built from a list of measured and predicted phases of these elements, in the same method. Most of those were relaxed by a learned potential and then loosely by DFT, which in a few left the potential's cell as it was.", "In our tests the cohesive energies of 22 transition metals missed by 0.4 eV per atom on average, and a compound carries its elements' errors in proportion.", "A label such as O1 counts that element's sites, in the structure's order."], "caution": "Some of these results are doubtful; see the notes after them.", "values": {"formation_energy_eV_per_atom": -2.347, "energy_above_hull_meV_per_atom": 0, "cohesive_energy_eV_per_atom": 5.33, "band_gap_eV": 0.76, "gap_is_direct": false, "least_direct_gap_eV": 0.78, "density_g_per_cm3": 3.85, "volume_Å3_per_atom": 12.56, "magnetic_order": "none", "dimensions_of_bonding": 3, "is_polar": false, "nearest_neighbours_Å": {"P–O": 1.48, "Pd–O": 2.03, "Ca–O": 2.28}, "neighbours": {"Ca": "6 O (2 at 2.28 and 4 at 2.46 Å) [CaO₆ octahedron, angles 84 to 96°]", "Pd": "4 O at 2.03 Å and 2 Pd at 2.94 Å [PdO₄ square]", "P": "4 O (1 at 1.48, 2 at 1.55 and 1 at 1.61 Å)", "O1": "2 P at 1.61 Å (125° apart)", "O2": "1 P at 1.48 Å and 1 Ca at 2.28 Å", "O3": "1 P at 1.55 Å, 1 Pd at 2.03 Å (P–O–Pd 116°) and 1 Ca at 2.46 Å"}, "shortest_distances_of_other_pairs_Å": {"Ca–Pd": 3.99}, "lowest_mixture_of_other_formulas": [{"formula": "CaP2O6", "space_group": "Cc", "share_of_atoms": 0.818, "formation_energy_eV_per_atom": -2.721}, {"formula": "PdO", "space_group": "P4_2/mmc", "share_of_atoms": 0.182, "formation_energy_eV_per_atom": -0.586, "structure_is_from": "the Materials Project"}], "energy_above_that_mixture_meV_per_atom": -13}, "structure": {"cell": {"a": 5.873, "b": 12.963, "c": 7.26}, "sites": [["Ca", "4a", 0, 0, 0], ["Pd", "4c", 0.25, 0.25, 0.25], ["P", "8h", 0, 0.1398, 0.5616], ["O", "4e", 0, 0.25, 0.6632], ["O", "8h", 0, 0.0574, 0.7031], ["O", "16j", 0.2192, 0.1374, 0.4434]], "relaxed_in": "r²SCAN", "before_relaxation": {"source": "a calculated one from the Materials Cloud three-dimensional crystals database, as copied in the data set Massive Atomic Diversity", "space_group": "Imma", "cell": {"a": 5.865, "b": 12.957, "c": 7.232}, "sites": [["Ca", "4a", 0, 0, 0], ["Pd", "4c", 0.25, 0.25, 0.25], ["P", "8h", 0, 0.1396, 0.5604], ["O", "4e", 0, 0.25, 0.665], ["O", "8h", 0, 0.056, 0.7028], ["O", "16j", 0.2222, 0.1372, 0.442]]}}, "notes_on_the_results": {"notes": ["Through its 6 O, Ca shares corners with 4 Pd and 6 P. Through its 4 O, Pd shares corners with 4 Ca and 4 P. Through its 4 O, P shares corners with 3 Ca, 2 Pd and 1 P (P–O–P 125°).", "The formation energy is relative to fcc Ca, fcc Pd (ferromagnetic in r²SCAN, unlike the real metal; the moments lower that metal by about 10 meV per Pd atom), black P (measured enthalpies usually start from red P or else from white P, which lies higher) and O₂ molecules.", "No other structure of this formula was found to lie lower.", "No moments survive from a start with parallel spins.", "The band gap is indirect, from the zone-boundary point k = (0, 1, 0) to the zone-boundary point k = (0, 0.5, 0.5). The least direct gap lies at the zone-boundary point k = (0, 0.5, 0.5). Here k is in the reciprocal axes of the conventional cell.", "In our tests on compounds of Rh, Ir, Pd, Pt or Au with oxygen or a halogen, so narrow a gap in r²SCAN was typically 45 to 65% narrower than HSE06's, which may itself be too wide."]}, "run_times": {"relaxation_and_ground_state": ["The learned potential PET-MAD, first guess at the structure, which DFT may not use (22 atoms): 14 s on 4 vCPUs (AMD EPYC).", "r²SCAN single point, 2 runs (22 atoms): 18 s (32 k-points, spin-polarised) and 20 s (135 k-points) on 4 vCPUs (AMD EPYC).", "r²SCAN single point (22 atoms, 192 k-points): 6 s on 16 vCPUs (AMD EPYC).", "r²SCAN relaxation (22 atoms, 75 k-points, 7 steps): 9 s on 16 vCPUs (AMD EPYC).", "r²SCAN single point with band energies, 2 runs (22 atoms, 96 k-points): 8 s (bands at 21 k-points) and 16 s (bands at 97 k-points) on 16 vCPUs (AMD EPYC).", "Together these used 14 vCPU-minutes."]}}